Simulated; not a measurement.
{"formula": "CsBa2Zn2F9", "space_group": "R3m", "property": "electric field gradients and quadrupole couplings", "method": {"name": "r²SCAN", "program": "dft", "known_error": "In our tests on 74 crystals, 83 quadrupole couplings of various elements lay typically 10% from the measured ones, and within 25% four times in five, though small ones can be far off."}, "notes": ["The gradients are for atoms at rest. Vzz is the tensor's principal value of largest size. A coupling is the size of eQVzz/h, for the isotope's tabulated quadrupole moment Q (Stone, IAEA, INDC(NDS)-0833, 2021). A site's number counts its element's sites in the structure's order.", "The remaining notes are on the crystal's structure and ground state.", "The gap of a halide in r²SCAN is typically 25 to 35% too narrow, by our tests."], "values": {"sites": {"Cs": {"Vzz_1e21_V_per_m2": 3.01, "asymmetry": 0.0, "isotope": "133Cs", "quadrupole_coupling_size_MHz": 0.249, "highest_NQR_line_MHz": 0.053}, "Ba1": {"Vzz_1e21_V_per_m2": -11.8, "asymmetry": 0.0, "isotope": "137Ba", "quadrupole_coupling_size_MHz": 67.4, "highest_NQR_line_MHz": 33.7}, "Ba2": {"Vzz_1e21_V_per_m2": -4.21, "asymmetry": 0.0, "isotope": "137Ba", "quadrupole_coupling_size_MHz": 24.0, "highest_NQR_line_MHz": 12.0}, "Zn1": {"Vzz_1e21_V_per_m2": 2.34, "asymmetry": 0.0, "Vzz_axis": "along c", "isotope": "67Zn", "quadrupole_coupling_size_MHz": 6.92, "highest_NQR_line_MHz": 2.07}, "Zn2": {"Vzz_1e21_V_per_m2": 3.71, "asymmetry": 0.0, "Vzz_axis": "along c", "isotope": "67Zn", "quadrupole_coupling_size_MHz": 11.0, "highest_NQR_line_MHz": 3.29}, "F1": {"Vzz_1e21_V_per_m2": 6.63, "asymmetry": 0.15}, "F2": {"Vzz_1e21_V_per_m2": 6.56, "asymmetry": 0.26}, "F3": {"Vzz_1e21_V_per_m2": 4.14, "asymmetry": 0.59}}}, "structure": {"cell": {"a": 5.901, "c": 21.1}, "sites": [["Cs", "3a", 0, 0, 0], ["Ba", "3a", 0, 0, 0.2162], ["Ba", "3a", 0, 0, 0.4242], ["Zn", "3a", 0, 0, 0.6111], ["Zn", "3a", 0, 0, 0.8245], ["F", "9b", 0.1592, 0.8408, 0.5455], ["F", "9b", 0.1615, 0.8385, 0.32], ["F", "9b", 0.1689, 0.8311, 0.7804]], "relaxed_in": "r²SCAN", "starting_structure": "a calculated one from the Materials Project"}, "ground_state": {"method": "r²SCAN", "program": "dft", "energy_above_hull_meV_per_atom": 15, "magnetic_order": "none"}, "run_times": {"this_property": ["r²SCAN single point with electric field gradients (14 atoms, 196 k-points): 22 s on 4 vCPUs (Intel Xeon)."]}}